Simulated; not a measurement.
{"formula": "La2Ru2Al", "space_group": "Immm", "property": "plasma frequency and Fermi velocity", "method": {"name": "r²SCAN", "program": "The DFT code and BoltzTraP2 26.3.1", "known_error": "In our tests on 28 metals, its plasma frequencies missed the measured ones by 13% in the median and were mostly too high, most of all in the magnets Fe and FeSn, at 1.7 and 2.6 times the measured."}, "notes": ["BoltzTraP2 interpolated the bands from 832 irreducible k-points. The sums over the Fermi surface are at 300 K, without spin–orbit coupling. The plasma frequency is Drude's, unscreened. All electrons are taken to have one mean free path λ, which isn't calculated. Correlations that make electrons heavier are left out."], "values": {"plasma_frequency_eV": 4.15, "rms_fermi_velocity_1e5_m_per_s": 5.13, "resistivity_times_mean_free_path_1e-16_ohm_m2": 15.2, "lowest_plasma_frequency_eV": 3.2, "highest_plasma_frequency_eV": 5.18, "resistivity_times_mean_free_path_along_best_axis_1e-16_ohm_m2": 9.65, "resistivity_times_mean_free_path_along_worst_axis_1e-16_ohm_m2": 26.1}, "structure": {"cell": {"a": 4, "b": 6.147, "c": 8.923}, "sites": [["La", "4i", 0, 0, 0.3034], ["Ru", "4g", 0, 0.2527, 0], ["Al", "2b", 0, 0.5, 0.5]], "relaxed_in": "r²SCAN", "starting_structure": "a calculated one from the Alexandria database"}, "ground_state": {"method": "r²SCAN", "program": "dft", "energy_above_hull_meV_per_atom": 76, "magnetic_order": "none"}, "notes_on_the_results": {"notes": ["The plasma frequency is 5.18 eV along a, 3.81 along c and 3.20 along b, with a root mean square of 4.15. On their own k-mesh, these sums have 0.55 states per eV and atom at the Fermi level.", "The resistivity times λ is 9.65 × 10⁻¹⁶ Ω m² along a, 18.0 along c and 26.1 along b, with a harmonic mean of 15.2.", "The remaining notes are on the crystal's structure and ground state.", "Another structure of this formula, one built by analogy with a form of Ce₂Ru₂Al, in space group Cmce, lies 46 meV per atom below the crystal."]}, "run_times": {"this_property": ["r²SCAN single point with band energies, 4 runs (5 atoms, 576 k-points): from 9 s (bands at 123 k-points) to 13 s (bands at 320 k-points) on 4 vCPUs (AMD EPYC), summing to 44 s.", "r²SCAN single point with band energies (5 atoms, 576 k-points, bands at 832 k-points): 11 s on 16 vCPUs (Intel Xeon).", "BoltzTraP2, band interpolation and Boltzmann transport, 3 runs (5 atoms, 5 bands): from 3 s (298 irreducible k-points) to 6 s (832 irreducible k-points) on 4 vCPUs (AMD EPYC), summing to 13 s.", "Together these used 6.7 vCPU-minutes."]}}